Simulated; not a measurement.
{"formula": "Cu2HgGeSeS3", "space_group": "Cm", "property": "point defect", "of": {"defect": "N on Se's site"}, "method": {"name": "HSE06 supercell at one k-point, with the atoms held where r²SCAN left them after a search in PBEsol, and corrected for its size", "program": "VASP 6.6.1, with our DFT code for the band gap and the permittivities, our DFT code for the step to the valence-band top, and pydefect 0.10.1 for the correction", "known_error": "Only two deep acceptors' levels were checked, which were 0.06 and 0.13 eV deeper than measured. Any check of this hybrid's levels against measurement, here or in the notes, used r²SCAN's step from the supercell's highest filled level to the valence-band top. None was repeated with the hybrid's own step, which is used here. That step is calculated in our DFT code, and is taken to be the same in VASP."}, "notes": ["Charges from +1 to −1 were calculated, in a supercell of 48 atoms whose images lie 10.3 Å apart. There, at one mean-value k-point, away from Γ, VASP relaxed eight defect structures with PBEsol, and then, with r²SCAN, the best at each charge that the defect held. A relaxation stops, often at its first step in the second functional, once it is predicted to gain under 4 meV more in the first or 8 meV in the second, and that gain is counted. One that runs out of steps may have up to 50 meV left. The size correction (after Kumagai and Oba) uses a static permittivity of 12.9 to 16.3 by axis, from our DFT code's perturbation theory with r²SCAN. That functional gives this crystal a direct gap of only 0.24 eV, so the permittivity is a rough one, from a coarse k-mesh that avoids the points of high symmetry.", "Only the nearest neighbours are listed, so longer bonds may be left out.", "The remaining notes are on the crystal's structure and ground state.", "r²SCAN puts Cu's and Ag's filled d levels too high, so such a compound's gap is typically 0.6 to 1.1 eV too narrow, and can close."], "caution": "Some of these results are doubtful; see the notes after them.", "values": {"host_band_gap_eV": 0.94, "stable_charges": [0, -1], "transition_levels": [{"charges": "0/-1", "above_valence_band_eV": null, "below_conduction_band_eV": null}]}, "structure": {"cell": {"a": 7.894, "b": 7.877, "c": 6.596, "beta": 126.21}, "sites": [["Cu", "4b", 0, 0.2351, 0], ["Hg", "2a", 0.4911, 0, 0.4839], ["Ge", "2a", 0.9815, 0, 0.4806], ["Se", "2a", 0.3548, 0, 0.7649], ["S", "2a", 0.8938, 0, 0.7505], ["S", "4b", 0.3546, 0.2751, 0.2156]], "relaxed_in": "r²SCAN", "starting_structure": "a calculated one from the Open Quantum Materials Database"}, "ground_state": {"method": "r²SCAN", "program": "our DFT code", "energy_above_hull_meV_per_atom": 24, "magnetic_order": "none"}, "notes_on_the_results": {"notes": ["VASP then ran HSE06 on two of the defect's structures and on the perfect cell, with the atoms held. Those are the states that were stable in r²SCAN or might become so, and the hybrid hasn't tested any other charge. The valence-band top is the perfect cell's highest level, moved by HSE06's own step from its k-point to the true top, and the gap of 0.9 eV is HSE06's by our DFT code. These values leave out spin–orbit coupling, which hardly changes the ground state's gap. The step from the perfect cell's highest filled level to the valence-band top is 0.24 eV, by two HSE06 runs in our DFT code on r²SCAN's structures: the perfect supercell at its one k-point, and the crystal's own cell on a k-mesh. Having only one k-point shifts that level, usually downwards through the exact exchange, and counting the step from it cancels that error.", "A carrier is widely spread in the hybrid. In so small a cell its exchange with itself and the size correction then make its level too deep, so that isn't settled. In our tests such acceptors came out 0.15 to 0.35 eV deeper than measured.", "As the Fermi level rises through the gap, the defect's charge goes from 0 to −1. (0/−1) isn't settled, and came out 0.13 eV above the valence-band top and 0.81 eV below the conduction-band bottom. No positive state was found to be stable in the gap.", "Counting from the valence-band top, the study from r²SCAN's energies, in the same gap, has (0/−1) shallow, about 0.043 eV from the valence-band top by a hydrogen-like model.", "At a charge of −1, it has 1 Ge at 1.84 Å, 2 Cu at 2.00 Å and 1 Hg at 2.22 Å, where Se had 1 Ge at 2.38 Å, 2 Cu at 2.44 Å and 1 Hg at 2.64 Å. At a charge of 0, with one unpaired electron and 51% of the atoms' spin on two Cu and one N, it has 1 Ge at 1.85 Å, 2 Cu at 1.99 Å and 1 Hg at 2.23 Å, where Se had 1 Ge at 2.38 Å, 2 Cu at 2.44 Å and 1 Hg at 2.64 Å.", "At a charge of 0 a carrier has a wide orbital, which in so small a cell gains up to 0.13 eV too much by exchange with itself, so it may be bound that much less."]}, "run_times": {"this_property": ["Our DFT code, r²SCAN single point (8 atoms, 60 k-points): 10 s on 4 vCPUs (AMD EPYC).", "Our DFT code, HSE06 single point with band energies, 2 runs (8 atoms, 100 k-points): 84 s (bands at 3 k-points) and 1.8 min (bands at 5 k-points) on 16 vCPUs (AMD EPYC).", "Our DFT code, HSE06 single point (8 atoms, 100 k-points): 56 s on 16 vCPUs (AMD EPYC).", "Our DFT code, r²SCAN single point with band energies (8 atoms, 128 k-points, bands at 4 k-points): 15 s on 4 vCPUs (AMD EPYC).", "Our DFT code, r²SCAN DFPT permittivity and Born charges with their ground state (8 atoms, 60 k-points): 2.8 min on 16 vCPUs (AMD EPYC).", "Our DFT code, r²SCAN DFPT Γ-point phonons with their ground state (8 atoms, 60 k-points): 13 min on 16 vCPUs (AMD EPYC).", "pydefect, finite-size charge corrections, 8 runs: 2 to 3 s each on 4 vCPUs, summing to 17 s.", "Our DFT code, HSE06 single point of the perfect supercell for the step to the valence-band top (48 atoms, 1 k-point): 15 s on 16 vCPUs (Intel Xeon).", "Our DFT code, HSE06 single point with band edges for the step to the valence-band top (8 atoms, 125 k-points): 66 s on 16 vCPUs (Intel Xeon).", "Its runs, timed or not, include those on the perfect crystal, and the semilocal search for the defect's structures."]}}